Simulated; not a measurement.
{"formula": "Cu2Co(AsO4)2", "space_group": "P-1", "property": "magnetic ground state among collinear orders", "method": {"name": "r²SCAN+U (U = 2.3 eV on Co)", "program": "dft", "known_error": "On oxides and halides with a U in our tests, it told rightly whether a magnet has a net moment or is an antiferromagnet in 158 of 184, missed measured ordered moments by 0.3 μB on average, and gave an order to 10 of 11 that really have none. Its competing phases and elements may have used one too. Put on one zero, their energies agreed within 0.13 meV per atom in nine of ten, but about one magnetic run in fifty ended in another state."}, "notes": ["The moments are spins alone, and a site's is that within a sphere whose radius is about 0.4 of its atom's shortest bond.", "A label such as O1 counts that element's sites, in the structure's order.", "r²SCAN binds monovalent Cu in oxides too weakly against divalent Cu and the metal, by about 0.1 eV for each Cu atom in our test against measurement. So it makes Cu₂O unstable against CuO and Cu, though the real one is stable."], "caution": "Some of these results are doubtful; see the notes after them.", "values": {"magnetic_order": "antiferromagnetic", "kind_of_order_is_decided_in_this_method": true, "net_moment_μB_per_formula_unit": 0.0, "site_moments_μB": {"Cu": [0.69, -0.69], "Co": [2.54, -2.54], "O1": [0.06, -0.06], "O3": [0.03, -0.03]}, "list_of_orders": [{"order": "the ground state's order (spins opposed in all of the Cu–Cu pairs at 2.96 Å, all of the Co–Cu pairs at 3.25 Å, all at 3.92 Å and all at 4.07 Å)", "energy_meV_per_magnetic_atom": -15.5}, {"order": "spins opposed in all of the Cu–Cu pairs at 2.96 Å, all of the Co–Cu pairs at 3.25 Å, none at 3.92 Å and none at 4.07 Å", "energy_meV_per_magnetic_atom": -14.6}, {"order": "spins opposed in none of the Cu–Cu pairs at 2.96 Å, all of the Co–Cu pairs at 3.25 Å, none at 3.92 Å and none at 4.07 Å", "energy_meV_per_magnetic_atom": -13.2}, {"order": "Co opposed to Cu (spins opposed in none of the Cu–Cu pairs at 2.96 Å, all of the Co–Cu pairs at 3.25 Å, all at 3.92 Å and all at 4.07 Å)", "energy_meV_per_magnetic_atom": -5.9}, {"order": "parallel spins", "energy_meV_per_magnetic_atom": 0}]}, "structure": {"cell": {"a": 5.092, "b": 5.475, "c": 6.331, "alpha": 71.43, "beta": 85.58, "gamma": 67.75}, "sites": [["Cu", "2i", 0.2697, 0.2049, 0.3281], ["Co", "1a", 0, 0, 0], ["As", "2i", 0.3589, 0.3554, 0.7798], ["O", "2i", 0.1377, 0.6747, 0.6427], ["O", "2i", 0.2232, 0.2166, 0.0252], ["O", "2i", 0.3194, 0.6452, 0.1757], ["O", "2i", 0.3681, 0.1272, 0.64]], "relaxed_in": "r²SCAN+U (U = 2.3 eV on Co)", "starting_structure": "a calculated one from the Open Quantum Materials Database"}, "ground_state": {"method": "r²SCAN+U", "program": "dft", "energy_above_hull_meV_per_atom": 32}, "notes_on_the_results": {"notes": ["By their coarse meshes of k-points, the list's energies can be several meV off.", "Spins are opposed in all of the Cu–Cu pairs at 2.99 Å and in all of the Co–Cu pairs at 3.25 Å. The spins form alternating (001) layers, 2.1 Å apart.", "This is the lowest state found from 17 collinear starts. The list's distances and energies, per Cu or Co atom, are from rougher runs with fewer k-points, on the structure relaxed from parallel spins. With the two compared states relaxed and with the full k-points, this state lies 16.7 meV per Cu or Co atom below parallel spins. The list leaves out further states, from −12.5 up.", "The electrons with a U may settle in several states, and this is the lowest that a search found in this cell.", "The crystal has moments on Cu, which has no U, and in our tests on such compounds the gap in r²SCAN+U was typically a third of HSE06's."]}}